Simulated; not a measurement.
{"formula": "MgZn2Se3", "space_group": "Cc", "property": "point defect", "of": {"defect": "Zn on Se's site", "site": ["Se", "4a", 0.3714, 0.2432, 0.629]}, "method": {"name": "HSE06 supercell at one k-point, with the atoms held where r²SCAN left them after a search in PBEsol, and corrected for its size", "program": "VASP 6.6.1, with our DFT code for the band gap and the permittivities, and pydefect 0.10.1 for the correction"}, "notes": ["Only the nearest neighbours are listed, so longer bonds may be left out.", "The remaining notes are on the crystal's structure and ground state.", "The gap in r²SCAN is typically 20 to 30% too narrow, by our tests."], "caution": "Some of these results are doubtful; see the notes after them.", "structure": {"cell": {"a": 7.051, "b": 12.238, "c": 7.042, "beta": 109.34}, "sites": [["Mg", "4a", 0, 0.0856, 0], ["Zn", "4a", 0.0007, 0.2527, 0.5005], ["Zn", "4a", 0.0019, 0.4172, 0.0005], ["Se", "4a", 0.37, 0.411, 0.1162], ["Se", "4a", 0.3714, 0.2432, 0.629], ["Se", "4a", 0.3861, 0.0824, 0.1296]], "relaxed_in": "r²SCAN", "starting_structure": "a calculated one from the Alexandria database"}, "values": {"host_band_gap_eV": 2.78, "stable_charges": [2, 1, 0, -1], "further_charges_may_be_stable": true, "transition_levels": [{"charges": "+2/+1", "above_valence_band_eV": 1.62, "below_conduction_band_eV": 1.17}, {"charges": "+1/0", "above_valence_band_eV": 1.71, "below_conduction_band_eV": 1.07}, {"charges": "0/-1", "above_valence_band_eV": 2.56, "below_conduction_band_eV": 0.22}]}, "ground_state": {"method": "r²SCAN", "program": "our DFT code", "energy_above_hull_meV_per_atom": 13, "magnetic_order": "none"}, "notes_on_the_results": {"notes": ["Charges from +2 to −4 were calculated, in a supercell of 48 atoms whose images lie 10.8 Å apart. There, at one mean-value k-point, away from Γ, VASP relaxed 22 defect structures with PBEsol, and then, with r²SCAN, the best at each charge that the defect held. A relaxation stops, often at its first step in the second functional, once it is predicted to gain under 4 meV more in the first or 8 meV in the second, and that gain is counted. One that runs out of steps may have up to 50 meV left. The size correction (after Kumagai and Oba) uses a static permittivity of 8.4 to 8.5 by axis. Of three sites it is on the one that is lowest at a charge of −4, by 0.79 and 0.81 eV in PBEsol. Its other charges were started only there, and on another site its levels may differ.", "VASP then ran HSE06 on five of the defect's structures and on the perfect cell, with the atoms held. Those are the states that were stable in r²SCAN or might become so, and the hybrid hasn't tested any other charge. The valence-band top is the perfect cell's highest level, moved by r²SCAN's step from its k-point to the true top, and the gap of 2.8 eV is HSE06's by our DFT code.", "As the Fermi level rises through the gap, the defect's charge seems to go from +2 to +1, then 0, then −1. (+2/+1) lies 1.62 eV above the valence-band top and 1.17 eV below the conduction-band bottom. (+1/0) lies 1.71 eV above the valence-band top and 1.07 eV below the conduction-band bottom. (0/−1) lies 2.56 eV above the valence-band top and 0.22 eV below the conduction-band bottom.", "Counting from the valence-band top, the study from r²SCAN's energies, in the same gap, has (+2/+1) at 1.47 eV; (+1/0) at 1.62 eV; (0/−1) at 2.42 eV.", "At a charge of −1, with one unpaired electron and 66% of the atoms' spin on three Zn, it has 3 Zn at 2.38 to 2.40 Å and 1 Mg at 2.70 Å, where Se had 3 Zn at 2.47 Å and 1 Mg at 2.57 Å, and lies 0.4 Å off the site, and one Zn atom has moved 0.9 Å off its site. At a charge of 0, it has 3 Zn at 2.38 to 2.51 Å and 1 Mg at 2.77 Å, where Se had 3 Zn at 2.47 Å and 1 Mg at 2.57 Å, and lies 0.4 Å off the site, and one Zn atom has moved 0.8 Å off its site. At a charge of +1, with one unpaired electron and 62% of the atoms' spin on three Zn, it has 3 Zn at 2.50 to 2.89 Å and 1 Mg at 2.95 Å, where Se had 3 Zn at 2.47 Å and 1 Mg at 2.57 Å, and lies 0.5 Å off the site. At a charge of +2, it has 3 Zn at 2.73 Å and 3 Se at 3.13 to 3.23 Å, where Se had 3 Zn at 2.47 Å and 1 Mg at 2.57 Å (of which 1 Mg is now 3.97 Å away), and lies 1.1 Å off the site.", "The study in r²SCAN has these doubts, which the hybrid hasn't tested. A separate search, for the crystal's doping limits, found this defect lower, with a formation energy at the valence-band top of −0.46 eV at a charge of +4, though perhaps on another site. So a stable charge or a level may be missing or wrong here.", "The charge +1 is stable by only 0.04 eV, which is within this method's error, so it may not be stable at all. HSE06 often makes so wide a gap too narrow, by a few tenths of an eV or, in the widest, by over 2 eV, so levels may lie further from one edge or both than is given, and one just inside the true gap may be missed."], "on_the_method": {"known_error": "This sort of defect wasn't checked systematically, but donors' levels deeper than 0.1 eV were 0.3 eV from measured ones on average, and anion vacancies' 0.5 eV."}}, "run_times": {"this_property": ["Our DFT code, r²SCAN single point (12 atoms, 36 k-points): 13 s on 4 vCPUs (AMD EPYC).", "Our DFT code, HSE06 single point (12 atoms, 36 k-points): 69 s on 16 vCPUs (AMD EPYC).", "Our DFT code, r²SCAN single point with band energies (12 atoms, 4×4×4 k-mesh, bands at 4 k-points): 18 s on 4 vCPUs (AMD EPYC).", "Our DFT code, r²SCAN DFPT Γ-point phonons, permittivity and Born charges with their ground state (12 atoms, 60 k-points, 5×5×5 k-mesh for the density and further k-points of its own for the field's response): 1.8 min on 16 vCPUs (AMD EPYC).", "pydefect, finite-size charge corrections, 29 runs: 2 to 4 s each on 4 vCPUs (AMD EPYC), summing to 81 s.", "Its runs, timed or not, include those on the perfect crystal, and the semilocal search for the defect's structures."]}}